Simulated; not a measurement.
{"material": "amorphous Ni₆₁Au₂₂P₁₇", "nominal_atomic_percent": {"Au": 22.0, "Ni": 61.0, "P": 17.0}, "how_its_cells_were_made": "The learned potential PET-MAD-S 1.6 cooled 6 melts of about 100 atoms (starting temperature 1700 to 2000 K) at 19 to 22 K/ps, with its pressure corrected to DFT's, to 45% of their starting temperature, and then to 300 K in a few ps. VASP, in r²SCAN at one k-point, without spin, then relaxed each glass's atoms and volume at 0 K. So fast a quench leaves more disorder than a real glass has, and the composition may really crystallise or unmix.", "caution": "Some of these results are doubtful; see the notes after them.", "cells": 6, "density": {"method": "The volume that VASP's r²SCAN gave after the learned potential's quench.", "known_error": "Against 31 measured amorphous metals it was 3% high on average, and its root-mean-square error in a change was 9%.", "g_per_cm3": 11.1}, "resistivity": {"method": "Calculated by the Kubo–Greenwood formula, in r²SCAN without spin, by our plane-wave PAW DFT code, at 500 eV on a shifted 3×3×3 mesh. The formula's delta function is broadened to a half-width of 0.1 eV at 1/e of its height. The cells' conductivities are averaged over the axes and then over the cells. The structure is VASP's relaxed one, with no thermal motion, so the temperature enters only by the Fermi function. Spin–orbit coupling, localisation beyond the cell, and a real sample's impurities, voids and surfaces are left out.", "known_error": "It narrowly missed our bar on 93 measured amorphous metals with under 40% of Mn, Fe and Co. It was about 10% low on average, and the root-mean-square error of the logarithm was 26% (32% among films), against 53% for one constant. By a split made afterwards, the 71 that are based on transition metals give 21% against 28%, with 83% of clearly different pairs in the right order, where our bar is 85%. All ten that measure over 300 µΩ cm came out at 0.4 to 0.7 of that. Only one of the 93 held nitrogen, and none was a boride or phosphide of an early transition metal.", "numerical_tests": "In tests on other cells, a 4×4×4 mesh moved seven resistivities by −2 to +7%. In PBEsol, 200 atoms moved three glasses' by about 1%, and raised a better conductor's by 19%. Our own sum on VASP's matrix elements agreed within 3% in three cells, in r²SCAN and PBEsol.", "cautions": ["Some of these results are doubtful; see the notes after them."], "at_300_k_microohm_cm": 111.0, "its_standard_error_over_the_cells": 2.0, "by_cell_microohm_cm": {"1": 111.0, "2": 112.0, "3": 106.0, "4": 109.0, "5": 118.0, "6": 114.0}, "at_other_broadenings_microohm_cm": {"0.05 eV": 111.0, "0.2 eV": 119.0, "0.4 eV": 136.0}, "notes_on_the_results": {"cautions": ["In cells 1 and 3, the program found no broadening at which the conductivity is level at 300 K.", "Among the checked alloys that were calculated at 100 to 200 µΩ cm, one constant did as well as this method (22%), so a small difference from another such alloy may not be real."]}}, "thermal_conductivity": {"method": "The electrons' part is from the same Kubo–Greenwood sums, in r²SCAN without spin, by our plane-wave PAW DFT code. The vibrations' part is by the harmonic theory of Allen and Feldman, in r²SCAN without spin, by our plane-wave PAW DFT code. That relaxed the atoms of cells 1 and 2 again, and found the force constants by perturbation theory, at 500 eV and Γ with the levels smeared by 0.2 eV. They were interpolated to 4×4×4 wavevectors, and the theory's delta function was given a standard deviation of 0.55 to 0.57 meV. The structure is frozen at every temperature. Anharmonicity and the long free paths of sound waves are left out.", "known_error": "It failed our check on 17 totals from laboratories, with a root-mean-square error of the logarithm of 44%, against 42% for a guess from one resistivity for all. Without one paper's three Fe–Sn films, whose values are indirect, those are 27 and 39%. By a split made afterwards, the seven non-magnetic ones, all bulk glasses of Zr or Pd, give 9 and 15%, but are too few to judge by. The electrons' part has the resistivity's error. In five non-magnetic glasses the vibrations' part was 0.4 to 0.8 of what the measured total leaves after the Wiedemann–Franz law. Only room temperature was compared.", "cautions": ["Some of these results are doubtful; see the notes after them."], "total_at_300_k_w_per_m_k": 7.03, "electrons_part_at_300_k_w_per_m_k": 6.48, "their_lorenz_number_v2_per_k2": 2.4e-08, "vibrations_part_at_300_k_w_per_m_k": 0.55, "total_by_temperature_w_per_m_k": {"100 K": 2.64, "150 K": 3.79, "200 K": 4.9, "250 K": 5.97, "300 K": 7.03, "400 K": 9.1, "500 K": 11.2, "600 K": 13.2}, "notes_on_the_results": {"cautions": ["In cell 1, some interpolated modes away from Γ are imaginary, and are left out."]}}, "thermopower": {"method": "The same Kubo–Greenwood sums, in r²SCAN without spin, by our plane-wave PAW DFT code.", "known_error": "It isn't converged in the mesh or the broadening, and halving or doubling that flipped its sign in about a third of 270 alloys. In three papers' nine glasses, eight of them based on Ca or Ga, its sign was right, and its root-mean-square error was 4 µV/K, against 6 for guessing zero. It didn't follow their changes with composition.", "at_300_k_microvolt_per_k": 0.1, "its_standard_error_over_the_cells": 1.0, "at_other_broadenings_microvolt_per_k": {"0.05 eV": -2.9, "0.2 eV": -0.4}}, "density_of_states": {"method": "Our sums over the same levels, in r²SCAN without spin, by our plane-wave PAW DFT code, each broadened by exp(−x²/s²) with s = 0.15 eV, and counting both spins.", "known_error": "It wasn't checked against measurements. A measured Sommerfeld coefficient is larger than the bare one, by the electrons' coupling to vibrations and spins.", "at_the_fermi_level_per_ev_and_atom": 0.62, "bare_sommerfeld_coefficient_mj_per_k2_and_mole_of_atoms": 1.5, "by_depth_below_the_fermi_level_per_ev_and_atom": {"0.5 eV": 1.56, "1 eV": 2.14, "1.5 eV": 1.98, "2 eV": 1.71, "2.5 eV": 1.55, "3 eV": 1.45, "3.5 eV": 1.21, "4 eV": 0.93, "4.5 eV": 0.85, "5 eV": 0.98, "5.5 eV": 0.98, "6 eV": 0.81, "6.5 eV": 0.58, "7 eV": 0.39, "7.5 eV": 0.33, "8 eV": 0.25}}, "thermodynamics": {"method": "Our harmonic sums over the modes of cells 1 and 2, in r²SCAN without spin, by our plane-wave PAW DFT code, at constant volume and with no part for electrons or spins.", "known_error": "They weren't checked against measurements. They leave out anharmonicity, expansion, the glass transition and the configurational entropy.", "heat_capacity_j_per_g_k": {"100 K": 0.175, "150 K": 0.223, "200 K": 0.249, "250 K": 0.263, "300 K": 0.272, "400 K": 0.282, "500 K": 0.287, "600 K": 0.289}, "vibrational_entropy_at_300_k_j_per_k_and_mole_of_atoms": 33.6, "zero_point_energy_mev_per_atom": 34.5}, "notes_on_the_results": {"caution": ["Some or all of this alloy's cells have partly unmixed, into domains about as wide as a cell. So the values can depend on the cell's size, and needn't be a uniform glass's."]}, "run_times": ["r²SCAN ground state and Kubo–Greenwood sums in our DFT code, 6 runs (98 to 102 atoms): 244 to 305 s each on 16 vCPUs (AMD EPYC).", "r²SCAN relaxation, perturbation theory and Allen–Feldman sums in our DFT code, 2 runs (98 to 102 atoms): 928 to 951 s each on 16 vCPUs (AMD EPYC)."]}